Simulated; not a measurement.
{"formula": "Cr3NiB2", "space_group": "Fmm2", "property": "altermagnetism and spin splitting", "method": {"name": "r²SCAN", "program": "dft", "known_error": "Its classing of a given order agreed with a second analysis for all 137 antiferromagnets in our tests, so it is as sure as the calculated order and structure."}, "notes": ["The remaining notes are on the crystal's structure and ground state.", "r²SCAN puts the magnetic metals Cr, Fe and Co too low in energy beside many of their compounds, so one that has been made can seem unstable, most of all where that element is among its competing phases.", "r²SCAN can give a metal moments that are too large, or that the real one lacks, and can choose the wrong order."], "structure": {"cell": {"a": 4.214, "b": 7.199, "c": 7.317}, "sites": [["Cr", "4a", 0, 0, 0], ["Cr", "8c", 0, 0.1604, 0.3356], ["Ni", "4a", 0, 0, 0.6662], ["B", "8b", 0.25, 0.25, 0.0852]], "relaxed_in": "r²SCAN", "starting_structure": "a calculated one from the Open Quantum Materials Database"}, "values": {"is_altermagnet": false, "largest_spin_moment_within_a_sphere_μB": 1.65}, "ground_state": {"method": "r²SCAN", "program": "dft", "energy_above_hull_meV_per_atom": 109, "magnetic_order": "antiferromagnetic"}, "notes_on_the_results": {"notes": ["In the calculated order, spins are parallel out to 2.31 Å, and opposed in all of the Cr2–Cr2 pairs at 2.47 Å and in all of the Cr1–Cr2 pairs at 2.69 Å. An element's sites are numbered as they come in the structure. The real crystal's pattern can be another.", "It isn't an altermagnet, since a translation takes one spin's atoms to the other's, which makes the two spins' bands the same at every k-point. None of the orders that were searched is one."]}}